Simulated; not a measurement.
{"material": "amorphous SiO₂/largely crystalline HfO₂ with an oxide layer of 75% Ba and 25% Sc", "family": "dipole layers between amorphous silica and largely crystalline hafnia", "design": {"dopant": "Ba", "codopant": "Sc", "share": 25}, "added_cations_1e14_per_cm2": {"Ba": 5.44, "Sc": 1.81}, "method": "Learned potentials made this structure. NEP89 quenched the two films, and PET-MAD relaxed them, and then, with every mass set to 25 u, melted the middle of the stack at 5000 K, held it at 3200 K for 4.5 ps, cooled it to 1400 K in 9 ps and then to 100 K, and relaxed it. r²SCAN at 500 eV (PAW, Γ point, dipole correction) then relaxed it for up to 12 steps, towards 0.12 eV/Å. Atoms tagged 0 stayed where the potentials put them, and those tagged 2 moved as one body. The undoped stacks' and crystalline oxides' values were calculated beforehand in the DFT code, with the same PAW files. A threshold shift is the vacuum step of a blank, which is the same stack with a layer of HfO₂, less this stack's.", "check_against_measurements": "This method missed its check: for six elements, differences between mean shifts were 0.32 V off, where 0.25 was allowed and predicting no change gives 0.44. That supports a large change's direction, and not its size. The other quantities are unchecked. No measured shift was compared for Ba. Measured with Sc alone, in other stacks: −0.05 V for a whole film of its oxide, with fixed charge taken out (Adachi et al., ECS Transactions 11(4), 157, 2007).", "limits": "There is no silicon channel, gate metal or fixed charge, and the layer was put at the interface by hand. The potentials have no explicit long-range electrostatics. PET-MAD's energies favour large dipoles more than r²SCAN's do, so it probably exaggerates differences between layers. The slab's free faces can set its gap. The melt's height is fixed by an assumed volume for each oxide, which the added thickness mostly repeats.", "note": "This is one small glass. Its step scatters from glass to glass by 0.6 to 1.2 V, depending on the layer, so only the mean of many is a prediction. A state's shares are as the DFT code divides it among the atoms, and another division would give other shares.", "zero_of_the_shifts": "The blank only adds HfO₂ to HfO₂, which should shift nothing, yet its vacuum step lies 0.26 ± 0.05 V from that of the stack with no layer, for an unknown cause. So the zero of these shifts is unsure by about that much, and those from the blank were mostly more negative than the measured ones.", "threshold_shift_of_all_cells_V": {"mean": -1.13, "standard_error": 0.088, "cells": 126, "mean_from_the_stack_with_no_layer": -0.873}, "r2SCAN": {"vacuum_step_hafnia_less_silica_eV": -0.455, "slab_gap_eV": 3.993, "highest_filled_state_shares": {"O": 0.93, "Si": 0.0, "Hf": 0.05, "Ba": 0.02, "Sc": 0.0}, "lowest_empty_state_shares": {"O": 0.66, "Si": 0.22, "Hf": 0.04, "Ba": 0.08, "Sc": 0.0}, "threshold_shift_V": -0.716, "largest_force_left_eV_per_angstrom": 0.403, "dopants": {"Ba": {"effective_coordination_number": 5.16, "oxygen_bond_angstrom": 2.697, "share_of_its_oxygens_on_Si": 0.61, "share_of_its_oxygens_on_Hf": 0.5}, "Sc": {"effective_coordination_number": 5.08, "oxygen_bond_angstrom": 2.07, "share_of_its_oxygens_on_Si": 0.09, "share_of_its_oxygens_on_Hf": 0.91}}, "Si_O_Si_bridges": 43, "oxygens_on_one_Si": 10, "O_O_bonds": 0}, "structure_from_the_learned_potentials": {"cell_angstrom": [10.5, 10.5, 29.0], "elements": "O O O O O Si Si O O O O O O O Si O O Si O O O Si Si Si Si O O Si O O O Si O Si O O O O O O O Si O O O Si O Si O O Si Si O O Si O Si O O Si Si O O O Si O Si O O Si O Si Hf Hf Hf Hf Hf O O O O Hf O O Hf O Hf Hf Hf O O O O Hf O Hf O O O O O O O O O O O O O O O Hf Hf O Hf O Hf O O O Hf O Hf O O O O Hf O Hf O Hf Hf Hf O O O O O O O O O Hf Ba Ba O Ba O Sc O O O Sc Ba O Ba Ba O O O", "tags": "11101111001111100001111010001011000001101101100001000001001011000110000121212121212221212211122211122221221121121221221211112211111121221221221111111111111111111", "positions_angstrom": [[2.485, 0.189, 14.232], [5.057, 7.061, 11.089], [2.095, 4.507, 9.852], [6.349, 4.383, 5.54], [7.05, 8.73, 9.334], [3.972, 6.934, 12.398], [10.439, 2.844, 12.825], [4.682, 6.143, 13.559], [3.03, 7.819, 5.893], [0.044, 4.913, 8.271], [10.128, 0.364, 9.657], [4.712, 2.266, 10.045], [8.033, 9.016, 11.885], [3.538, 8.467, 12.593], [3.117, 9.399, 15.101], [4.617, 9.996, 6.061], [5.6, 1.878, 5.547], [1.66, 4.864, 8.327], [2.139, 3.711, 7.295], [2.589, 6.131, 11.861], [7.71, 6.647, 10.83], [5.043, 3.339, 11.25], [2.615, 9.882, 8.769], [7.954, 4.515, 5.805], [6.206, 6.133, 10.4], [3.749, 8.804, 8.242], [10.024, 2.492, 7.226], [2.183, 3.877, 5.674], [6.021, 2.615, 12.326], [4.959, 3.397, 7.62], [7.269, 0.969, 13.797], [9.461, 1.594, 10.453], [3.728, 3.622, 5.244], [8.817, 10.15, 5.941], [9.662, 0.844, 5.209], [1.021, 2.878, 5.079], [1.15, 9.013, 8.239], [5.878, 4.591, 10.7], [6.213, 6.335, 8.804], [2.187, 6.271, 7.732], [0.085, 1.726, 11.644], [2.263, 4.596, 11.483], [5.723, 0.973, 8.019], [9.595, 8.374, 9.74], [2.634, 9.99, 10.342], [6.803, 7.678, 8.092], [1.872, 5.429, 5.265], [10.202, 9.527, 8.723], [5.679, 7.827, 6.922], [4.71, 9.268, 15.14], [5.149, 3.364, 5.992], [10.038, 2.383, 5.598], [9.385, 9.998, 7.442], [8.171, 4.303, 7.42], [5.798, 0.552, 6.437], [3.162, 0.963, 8.254], [9.48, 3.697, 8.168], [8.848, 3.365, 5.058], [8.021, 1.341, 11.175], [4.233, 8.568, 6.727], [8.157, 8.213, 10.536], [9.282, 2.971, 9.606], [7.244, 10.468, 6.057], [8.555, 5.945, 5.288], [9.135, 7.288, 6.007], [3.577, 3.685, 11.869], [4.499, 1.969, 8.458], [8.223, 7.359, 7.366], [0.26, 7.228, 6.185], [1.817, 6.752, 6.22], [8.934, 8.699, 5.206], [7.556, 2.009, 12.634], [0.99, 1.364, 23.505], [5.168, 4.715, 19.802], [3.584, 3.115, 22.42], [10.412, 8.372, 19.825], [8.832, 6.614, 22.397], [3.846, 3.143, 20.268], [2.468, 4.863, 22.125], [6.293, 2.964, 19.694], [7.713, 4.865, 22.113], [1.218, 1.066, 15.749], [4.955, 3.119, 23.894], [7.397, 10.109, 23.93], [6.249, 1.363, 23.517], [9.073, 10.082, 20.306], [3.585, 6.616, 22.418], [7.755, 3.35, 18.331], [8.83, 10.114, 22.396], [2.141, 3.112, 23.942], [1.306, 8.223, 18.243], [8.718, 1.419, 18.423], [3.79, 8.318, 18.367], [6.25, 4.864, 23.514], [10.199, 3.114, 23.872], [0.994, 4.862, 23.507], [2.569, 10.12, 16.532], [6.746, 5.344, 18.722], [0.406, 2.346, 14.266], [4.994, 1.371, 21.935], [4.995, 8.365, 21.934], [7.398, 6.615, 23.928], [2.14, 6.615, 23.934], [3.81, 10.096, 20.254], [7.714, 8.364, 22.11], [10.241, 1.368, 21.916], [6.13, 0.644, 18.015], [9.108, 3.234, 20.254], [10.242, 8.368, 21.917], [9.774, 6.936, 16.269], [3.568, 1.391, 18.389], [6.251, 8.362, 23.512], [8.159, 6.786, 17.781], [7.398, 3.116, 23.93], [0.993, 8.366, 23.505], [4.147, 6.611, 20.287], [3.583, 10.118, 22.417], [4.954, 10.118, 23.889], [9.2, 4.811, 18.034], [2.139, 10.115, 23.938], [2.477, 10.141, 18.586], [9.168, 6.651, 20.083], [5.093, 1.314, 19.738], [6.345, 10.18, 20.309], [10.2, 6.616, 23.872], [4.954, 6.616, 23.894], [2.081, 2.82, 16.416], [5.16, 8.499, 19.857], [1.229, 6.632, 20.282], [2.567, 6.627, 18.852], [3.862, 4.98, 18.272], [10.423, 4.87, 19.746], [8.831, 3.115, 22.397], [10.341, 1.382, 19.678], [2.466, 1.367, 22.122], [10.242, 4.863, 21.919], [10.316, 10.081, 15.391], [2.469, 8.368, 22.124], [4.992, 4.869, 21.934], [1.031, 3.051, 19.645], [10.198, 10.12, 23.871], [7.713, 1.364, 22.119], [9.182, 8.689, 18.128], [7.679, 10.093, 18.787], [7.759, 8.984, 14.49], [4.791, 6.56, 15.962], [1.071, 10.13, 20.054], [5.324, 1.59, 15.744], [7.128, 7.116, 16.209], [2.547, 3.247, 18.337], [0.916, 4.093, 12.309], [0.858, 0.876, 17.882], [1.334, 5.158, 18.16], [0.43, 8.47, 16.379], [5.154, 9.903, 11.246], [2.127, 8.079, 15.142], [0.194, 4.658, 15.832], [1.186, 9.43, 12.322], [6.974, 3.229, 16.618], [6.763, 8.161, 18.744], [8.795, 3.123, 12.895]]}, "structure_after_r2SCAN": {"cell_angstrom": [10.5, 10.5, 29.0], "elements": "O O O O O Si Si O O O O O O O Si O O Si O O O Si Si Si Si O O Si O O O Si O Si O O O O O O O Si O O O Si O Si O O Si Si O O Si O Si O O Si Si O O O Si O Si O O Si O Si Hf Hf Hf Hf Hf O O O O Hf O O Hf O Hf Hf Hf O O O O Hf O Hf O O O O O O O O O O O O O O O Hf Hf O Hf O Hf O O O Hf O Hf O O O O Hf O Hf O Hf Hf Hf O O O O O O O O O Hf Ba Ba O Ba O Sc O O O Sc Ba O Ba Ba O O O", "tags": "11101111001111100001111010001011000001101101100001000001001011000110000121212121212221212211122211122221221121121221221211112211111121221221221111111111111111111", "positions_angstrom": [[2.949, 0.4, 13.76], [5.169, 7.002, 11.328], [2.171, 4.434, 9.779], [6.349, 4.383, 5.54], [7.071, 8.752, 9.303], [3.865, 6.934, 12.412], [10.5, 3.028, 12.769], [4.18, 6.072, 13.714], [3.03, 7.819, 5.893], [0.044, 4.913, 8.271], [10.168, 0.379, 9.665], [4.74, 2.282, 10.038], [8.038, 9.107, 11.822], [3.463, 8.476, 12.531], [3.656, 9.663, 14.672], [4.617, 9.996, 6.061], [5.6, 1.878, 5.547], [1.66, 4.864, 8.327], [2.139, 3.711, 7.295], [2.575, 6.203, 11.643], [7.761, 6.683, 10.81], [5.088, 3.369, 11.21], [2.637, 9.896, 8.772], [7.954, 4.515, 5.805], [6.25, 6.155, 10.45], [3.749, 8.804, 8.242], [10.024, 2.492, 7.226], [2.183, 3.877, 5.674], [6.08, 2.675, 12.306], [4.959, 3.397, 7.62], [7.527, 1.198, 13.773], [9.533, 1.628, 10.454], [3.728, 3.622, 5.244], [8.817, 10.15, 5.941], [9.662, 0.844, 5.209], [1.021, 2.878, 5.079], [1.15, 9.013, 8.239], [5.97, 4.588, 10.665], [6.157, 6.391, 8.856], [2.187, 6.271, 7.732], [0.137, 1.808, 11.666], [2.321, 4.642, 11.373], [5.723, 0.973, 8.019], [9.606, 8.383, 9.726], [2.68, 10.049, 10.331], [6.803, 7.678, 8.092], [1.872, 5.429, 5.265], [10.202, 9.527, 8.723], [5.679, 7.827, 6.922], [5.232, 9.476, 14.409], [5.149, 3.364, 5.992], [10.038, 2.383, 5.598], [9.385, 9.998, 7.442], [8.171, 4.303, 7.42], [5.798, 0.552, 6.437], [3.162, 0.98, 8.221], [9.48, 3.697, 8.168], [8.848, 3.365, 5.058], [8.079, 1.412, 11.147], [4.233, 8.568, 6.727], [8.162, 8.259, 10.505], [9.331, 2.997, 9.608], [7.244, 10.468, 6.057], [8.555, 5.945, 5.288], [9.135, 7.288, 6.007], [3.63, 3.762, 11.823], [4.501, 1.964, 8.459], [8.223, 7.359, 7.366], [0.26, 7.228, 6.185], [1.817, 6.752, 6.22], [8.934, 8.699, 5.206], [7.666, 2.179, 12.557], [1.793, 1.778, 23.041], [5.959, 5.106, 19.354], [4.387, 3.528, 21.956], [11.186, 8.787, 19.389], [9.636, 7.028, 21.933], [4.624, 3.556, 19.8], [3.271, 5.276, 21.66], [7.075, 3.349, 19.226], [8.516, 5.279, 21.648], [1.846, 1.429, 15.352], [5.758, 3.532, 23.429], [8.2, 10.522, 23.466], [7.052, 1.776, 23.052], [9.852, 10.482, 19.831], [4.388, 7.03, 21.953], [8.488, 3.729, 17.804], [9.634, 10.528, 21.932], [2.944, 3.525, 23.477], [2.074, 8.643, 17.856], [9.445, 1.808, 17.95], [4.568, 8.716, 17.89], [7.053, 5.278, 23.049], [11.002, 3.527, 23.408], [1.797, 5.275, 23.043], [3.431, 10.611, 16.05], [7.538, 5.733, 18.298], [0.631, 2.713, 14.201], [5.797, 1.784, 21.47], [5.798, 8.778, 21.469], [8.201, 7.028, 23.464], [2.943, 7.028, 23.47], [4.589, 10.492, 19.779], [8.517, 8.777, 21.645], [11.045, 1.781, 21.451], [6.83, 0.954, 17.572], [9.892, 3.623, 19.79], [11.045, 8.782, 21.453], [10.493, 7.246, 15.852], [4.303, 1.804, 17.959], [7.054, 8.775, 23.048], [8.937, 7.098, 17.362], [8.201, 3.529, 23.466], [1.796, 8.779, 23.04], [4.932, 7.021, 19.818], [4.386, 10.531, 21.952], [5.757, 10.531, 23.424], [9.974, 5.158, 17.546], [2.942, 10.528, 23.473], [3.258, 10.52, 18.119], [9.945, 7.051, 19.58], [5.864, 1.718, 19.296], [7.13, 10.592, 19.881], [11.004, 7.029, 23.407], [5.757, 7.029, 23.429], [2.885, 3.142, 15.925], [5.935, 8.906, 19.394], [1.997, 7.025, 19.84], [3.325, 7.035, 18.426], [4.649, 5.374, 17.821], [11.17, 5.24, 19.246], [9.634, 3.528, 21.933], [11.079, 1.775, 19.216], [3.269, 1.78, 21.658], [11.045, 5.276, 21.455], [10.951, 10.402, 14.94], [3.272, 8.781, 21.659], [5.795, 5.282, 21.47], [1.792, 3.414, 19.127], [11.001, 10.534, 23.406], [8.516, 1.777, 21.654], [9.944, 9.074, 17.658], [8.421, 10.482, 18.339], [8.334, 9.394, 14.376], [5.525, 6.839, 15.688], [1.853, 10.564, 19.594], [5.691, 2.007, 15.497], [7.837, 7.419, 15.819], [3.323, 3.658, 17.898], [0.945, 4.251, 12.169], [1.553, 1.165, 17.378], [2.134, 5.556, 17.699], [0.976, 8.871, 16.11], [5.216, 10.003, 11.595], [2.722, 8.383, 15.091], [1.592, 5.349, 15.093], [1.206, 9.609, 12.264], [7.445, 3.665, 16.244], [7.543, 8.548, 18.312], [8.872, 3.318, 12.758]]}, "run_times": ["melt and quench of 2 cells with the learned potential PET-MAD, 64 runs (161 atoms): 2,143 to 4,355 s each on 4 vCPUs (AMD EPYC, Intel Xeon).", "r²SCAN relaxation, 127 runs (161 atoms): 105 to 1,159 s each on 16 vCPUs (AMD EPYC, Intel Xeon).", "HSE06 single point, 4 runs (161 atoms): 403 to 1,160 s each on 16 vCPUs (AMD EPYC, Intel Xeon)."]}